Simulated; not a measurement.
{"formula": "CsCuTiSe3", "space_group": "P2_1/m", "property": "refractive index and optical absorption", "method": {"name": "r²SCAN+rVV10 by independent particles, moved to HSE06's gap, without excitons, local fields, phonons or spin–orbit coupling", "program": "dft", "known_error": "In our tests on 54 crystals with direct gaps over 1.2 eV, it missed the refractive index measured below the gap by 3% on average, while Abbe numbers were about a quarter too high, and absorption near the edge was often only half the measured."}, "notes": ["The onsets share the error of HSE06's gap. In our tests on nine compounds of Cu with an early transition metal, HSE06 was usually too wide, by 0.3 eV on average, and in two such oxides of Ag it was within 0.25.", "Coordinates of k are in the reciprocal axes of the conventional cell.", "The remaining notes are on the crystal's structure and ground state.", "r²SCAN+rVV10 puts Cu's and Ag's filled d levels too high, so such a compound's gap is typically 0.6 to 1.1 eV too narrow, and can close."], "caution": "Some of these results are doubtful; see the notes after them.", "values": {"refractive_index_at_long_wavelengths": 3.04, "electronic_permittivity": 9.25, "refractive_index_at_589_nm": 3.31, "refractive_index_at_589_nm_by_polarisation": {"at 10° from a": 2.8, "along b": 3.49, "at 17° from c": 3.63}, "birefringence_at_long_wavelengths": 0.766, "birefringence_at_589_nm": 0.827, "abbe_number": null, "onset_of_direct_absorption_at_1_per_μm_eV": 0.87, "onset_above_band_gap_eV": 0.15, "onset_of_direct_absorption_at_10_per_μm_eV": 1.73, "direct_absorption_at_589_nm_per_μm": 25, "efficiency_of_an_ideal_solar_cell_0.5_μm_thick_by_direct_absorption_percent": 21.0}, "structure": {"cell": {"a": 9.039, "b": 3.794, "c": 10.003, "beta": 117.45}, "sites": [["Cs", "2e", 0.0197, 0.25, 0.2662], ["Cu", "2e", 0.5234, 0.25, 0.6031], ["Ti", "2e", 0.4695, 0.25, 0.1614], ["Se", "2e", 0.3475, 0.25, 0.8668], ["Se", "2e", 0.6621, 0.25, 0.4373], ["Se", "2e", 0.7349, 0.25, 0.8592]], "relaxed_in": "r²SCAN+rVV10", "starting_structure": "a calculated one from the Alexandria database"}, "ground_state": {"method": "r²SCAN+rVV10", "program": "dft", "energy_above_hull_meV_per_atom": 17, "magnetic_order": "none"}, "notes_on_the_results": {"notes": ["Every transition is moved up by 0.56 eV, which makes the least direct gap 0.82 eV, as in HSE06. The band gap in HSE06 is 0.72 eV, and without phonons nothing is absorbed between the two.", "The transition across r²SCAN+rVV10's least direct gap, at a point near k = (0.06, 0, 0.08), is weak: its Kane energy 2|p|²/m is 0.01 eV, as a mean over polarisations. The first transition at that point whose mean Kane energy is 1 eV or more lies 0.93 eV higher.", "Some polarisation reaches 1 per μm at 0.84 eV, and at 1.67 eV all of them do, a spread of 0.83 eV. The first polarisation lies along b and the last nearly perpendicular to the bc plane, 90° apart.", "Up to 8 eV, the mean ε₂, smoothed by 0.1 eV, has peaks of 8.2 at 2.7 eV, 7.6 at 3.9 eV, 6.4 at 5.4 eV and 5.4 at 7.1 eV.", "Light of 589 nm lies above the direct gap, so the index there is the real part of a complex one, which we haven't tested and which can change fast with the wavelength. The mean index doesn't rise from 656 nm to 486, where it is 3.41 and 2.86, so it has no Abbe number.", "Sunlight (AM1.5G) offers 59.5 mA/cm² above the band gap of 0.72 eV, of which a film 500 nm thick on a mirror, with no reflection at its front, absorbs 51.6 by direct transitions. With only the radiative loss of a perfect absorber with that gap, a film's efficiency would be 21.0%. That is as uncertain as the absorption near the edge.", "The shift exceeds the gap that it corrects, so the strength of the absorption near the edge is uncertain."]}, "run_times": {"this_property": ["HSE06 single point with band energies, 2 runs (12 atoms, 63 k-points): 26 s (bands at 6 k-points) and 73 s (bands at 13 k-points) on 16 vCPUs.", "HSE06 single point (12 atoms, 63 k-points): 44 s on 16 vCPUs (Intel Xeon).", "r²SCAN+rVV10 single point with independent-particle optics (12 atoms, 120 k-points, 60-point k-mesh for the optics, 154 bands, k·p interpolation between the k-points): 44 s on 16 vCPUs (Intel Xeon).", "r²SCAN+rVV10 single point with independent-particle optics (12 atoms, 120 k-points, 1 k-point for the optics, 26 empty bands): 33 s on 16 vCPUs (Intel Xeon).", "Together these used 59 vCPU-minutes."]}}